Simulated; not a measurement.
{"formula": "WCrP", "space_group": "Pnma", "property": "electric field gradients and quadrupole couplings", "method": {"name": "r²SCAN", "program": "dft", "known_error": "In our tests on 74 crystals, none a known magnet or with a U, 83 quadrupole couplings lay typically 10% from the measured ones, but small ones can be far off, and in four salts with nearly degenerate d orbitals Fe's Mössbauer splittings were mostly 1.6 to 3 times too large."}, "notes": ["The gradients are for atoms at rest. Vzz is the tensor's principal value of largest size. A coupling is the size of eQVzz/h, for the isotope's tabulated quadrupole moment Q (Stone, IAEA, INDC(NDS)-0833, 2021).", "Spin–orbit coupling is left out, which can move the gradients at and beside W. In our tests it moved some heavy elements' by next to nothing, and Bi's in Bi₂Se₃ by over half.", "We haven't compared a gradient at W with measurement, so the known error doesn't cover it.", "The remaining notes are on the crystal's structure and ground state.", "r²SCAN puts the magnetic metals Cr, Fe and Co too low in energy beside many of their compounds, so one that has been made can seem unstable, most of all where that element is among its competing phases.", "r²SCAN can give a metal moments that are too large, or that the real one lacks, and can choose the wrong order."], "caution": "Some of these results are doubtful; see the notes after them.", "structure": {"cell": {"a": 6.241, "b": 3.409, "c": 7.207}, "sites": [["W", "4c", 0.0284, 0.25, 0.1609], ["Cr", "4c", 0.1437, 0.25, 0.5594], ["P", "4c", 0.2711, 0.25, 0.8636]], "relaxed_in": "r²SCAN", "starting_structure": "a calculated one from the Alexandria database"}, "values": {"sites": {"W": {"Vzz_1e21_V_per_m2": -12.0, "asymmetry": 0.29}, "Cr": {"Vzz_1e21_V_per_m2": 2.46, "asymmetry": 0.11, "Vzz_axis": "at 49° to its shortest bond (to P)", "isotope": "53Cr", "quadrupole_coupling_size_MHz": 8.91, "highest_NQR_line_MHz": 4.46}, "P": {"Vzz_1e21_V_per_m2": 3.68, "asymmetry": 0.25}}}, "ground_state": {"method": "r²SCAN", "program": "dft", "energy_above_hull_meV_per_atom": 136, "magnetic_order": "antiferromagnetic"}, "notes_on_the_results": {"notes": ["Among the atoms of Cr, Vzz lies along 4 different directions.", "By Löwdin's projections, Cr's d orbitals hold 5.38 electrons, and dxy + dx²−y² − (dxz + dyz)/2 − dz² is +0.09, with z along the axis of Vzz. These counts move charge from anions to cations, so they compare only between sites with like neighbours, and to about 0.03 electron. A positive imbalance makes Vzz more positive, but uneven p orbitals, which aren't counted, often outweigh it.", "At W and P, a coarser mesh of k-points may change the gradient by up to a quarter, or by 0.04 × 10²¹ V/m² where it is small.", "The gradients are those of the magnetic state, whose order, uneven filling of the orbitals or slight distortion can give a site a gradient or an asymmetry that the structure's symmetry forbids. Where it makes a site's atoms differ, the largest is given. Vzz runs from +2.22 to +2.46 at Cr, from −12.0 to −11.3 at W and from +3.19 to +3.68 at P. An NQR line leaves out the hyperfine field of that order, which would split it.", "The remaining notes are on the crystal's structure and ground state.", "In its magnetic order, a distortion shifts atoms by up to 0.03 Å, which is averaged out in the structure that is given."]}, "run_times": {"this_property": ["r²SCAN single point with electric field gradients, 2 runs (24 atoms, spin-polarised): 76 s (300 k-points) and 3.8 min (616 k-points) on 16 vCPUs.", "r²SCAN single point (24 atoms, 288 k-points, spin-polarised): 89 s on 16 vCPUs (AMD EPYC).", "Together these used 1.7 vCPU-hours."]}}